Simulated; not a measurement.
{"formula": "Ga4SnO8", "space_group": "C2/m", "property": "refractive index and optical absorption", "method": {"name": "r²SCAN by independent particles, moved to HSE06's gap, without excitons, local fields, phonons or spin–orbit coupling", "program": "dft", "known_error": "In our tests on 54 crystals with direct gaps over 1.2 eV, it missed the refractive index measured below the gap by 3% on average, while Abbe numbers were about a quarter too high, and absorption near the edge was often only half the measured."}, "notes": ["The remaining notes are on the crystal's structure and ground state.", "The gap in r²SCAN is typically 20 to 30% too narrow, by our tests."], "values": {"refractive_index_at_long_wavelengths": 1.84, "electronic_permittivity": 3.37, "refractive_index_at_589_nm": 1.86, "refractive_index_at_589_nm_by_polarisation": {"at 22° from a": 1.84, "at 12° from c": 1.86, "along b": 1.89}, "birefringence_at_long_wavelengths": 0.046, "birefringence_at_589_nm": 0.045, "abbe_number": 42, "onset_of_direct_absorption_at_1_per_μm_eV": 4.53, "onset_above_band_gap_eV": 0.49, "onset_of_direct_absorption_at_10_per_μm_eV": 5.3, "direct_absorption_at_589_nm_per_μm": 0, "efficiency_of_an_ideal_solar_cell_0.5_μm_thick_by_direct_absorption_percent": 0.0}, "structure": {"cell": {"a": 12.133, "b": 3.093, "c": 9.591, "beta": 123.43}, "sites": [["Ga", "4i", 0.2395, 0, 0.6335], ["Ga", "4i", 0.4649, 0, 0.2932], ["Sn", "2a", 0, 0, 0], ["O", "4i", 0.1037, 0, 0.6827], ["O", "4i", 0.172, 0, 0.2278], ["O", "4i", 0.3543, 0, 0.54], ["O", "4i", 0.4372, 0, 0.0835]], "relaxed_in": "r²SCAN", "starting_structure": "a calculated one from the Open Quantum Materials Database"}, "ground_state": {"method": "r²SCAN", "program": "dft", "energy_above_hull_meV_per_atom": 10, "magnetic_order": "none"}, "notes_on_the_results": {"notes": ["Every transition is moved up by 1.15 eV, which makes the least direct gap 4.08 eV, as in HSE06. The band gap in HSE06 is 4.04 eV, and without phonons nothing is absorbed between the two.", "The transition across r²SCAN's least direct gap, at Γ, is forbidden or nearly so: its Kane energy 2|p|²/m is under 0.01 eV. The first transition at that point whose mean Kane energy is 1 eV or more lies 0.41 eV higher.", "Direct absorption that is under 1 per μm, but can still matter in a thick piece, begins at the least direct gap of 4.08 eV.", "Some polarisation reaches 1 per μm at 4.48 eV, and at 4.81 eV all of them do, a spread of 0.32 eV.", "The onsets share the error of HSE06's gap. In our tests on crystals other than halides to which it gave 4 to 6 eV, HSE06 missed 14 measured band gaps by 0.4 eV on average, nearly always too narrow, and 28 edges of absorption by as much, either way."]}, "run_times": {"this_property": ["HSE06 single point with band energies (13 atoms, 81 k-points, bands at 2 k-points): 49 s on 16 vCPUs (AMD EPYC).", "r²SCAN single point with independent-particle optics, 2 runs (13 atoms, 108 k-points): 12 s (1 k-point for the optics, 20 empty bands) and 2.3 min (35 empty bands) on 4 vCPUs (AMD EPYC).", "Together these used 23 vCPU-minutes."]}}